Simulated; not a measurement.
{"formula": "La10S19", "space_group": "P4_2/n", "property": "band gap under pressure", "method": {"name": "r²SCAN, from cells of slightly less and more volume with the shape and atoms relaxed, at 0 K", "program": "dft", "known_error": "In our tests of r²SCAN on nine mostly stiff crystals without moments, the gap's dE/d ln V was on average 1.0 eV from the measured one and its dE/dP 7 meV per GPa, though a soft crystal's error per GPa can be many times that."}, "structure": {"origin_choice": 2, "cell": {"a": 9.164, "c": 16.39}, "sites": [["La", "4e", 0.75, 0.25, 0.113], ["La", "8g", 0.041, 0.1519, 0.3769], ["La", "8g", 0.0562, 0.1465, 0.8986], ["S", "2a", 0.25, 0.25, 0.25], ["S", "4e", 0.75, 0.25, 0.4329], ["S", "8g", 0.0299, 0.6998, 0.2511], ["S", "8g", 0.0485, 0.1509, 0.0754], ["S", "8g", 0.0537, 0.148, 0.5619], ["S", "8g", 0.0822, 0.6098, 0.75]], "relaxed_in": "r²SCAN", "starting_structure": "a calculated one from the Materials Project"}, "values": {"gap_slope_with_pressure_meV_per_GPa": -21.0, "gap_slope_with_log_volume_eV": 1.58, "least_direct_gap_slope_with_log_volume_eV": 1.58, "hydrostatic_bulk_modulus_GPa": 75.4}, "ground_state": {"method": "r²SCAN", "program": "dft", "energy_above_hull_meV_per_atom": 0, "band_gap_eV": 0.98, "magnetic_order": "none"}, "notes_on_the_results": {"notes": ["With 2% less and more volume (steps of 0.02 in ln V), and the shape and atoms relaxed, the pressure changes by +1.57 and −1.44 GPa, which is a bulk modulus of 75.4 GPa. Each 1% of volume changes a by 0.34% and c by 0.31%.", "The r²SCAN gap changes by −33 meV when squeezed and by +30 meV when stretched, so dE/d ln V is 1.58 eV and dE/dP is −21.0 meV per GPa.", "The gap stays direct, so the least direct gap has nearly the same slope.", "The remaining notes are on the crystal's structure and ground state.", "At its size, the gap in r²SCAN is typically 20 to 40% too narrow, by our tests, and can be under half the real one."]}, "run_times": {"this_property": ["r²SCAN relaxation in a fixed cell, 5 runs (58 atoms, 36 k-points): from 48 s to 95 s (both of those: 4 steps) on 16 vCPUs (AMD EPYC), summing to 5.3 min.", "r²SCAN single point with band energies, 3 runs (58 atoms, bands at 22 k-points): from 37 s (18 k-points) to 44 s (8 k-points) on 16 vCPUs (AMD EPYC), summing to 2.1 min.", "Together these used 2.0 vCPU-hours."]}}